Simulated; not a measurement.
{"formula": "HfZr3V8", "space_group": "R3m", "property": "Bader charges", "method": {"name": "r²SCAN, with Bader's analysis of the density", "program": "our DFT code", "known_error": "In our tests on over 100 crystals, our DFT code's and VASP's mean charges of an element differed by 0.01 e in the median, and by about 0.3 e at most, in perchlorates, where our DFT code's match a calculation with all the electrons."}, "notes": ["Sites are numbered by element in the order of the structure's list, and are given only where an element's atoms differ by 0.05 e or more.", "A range is over the atoms of one site, which the magnetic order or its distortion makes unlike.", "A Bader charge is not an oxidation state: in a salt it's usually smaller, and in an alloy it also counts how the atoms share the space.", "Our own script averages the atoms' charges, and gives any maximum of the density on a bond between two like atoms of a non-metal or metalloid to those atoms.", "Electrons between the atoms, as in an electride, count as an atom's unless the density has a maximum there.", "The values leave out spin–orbit coupling.", "The remaining notes are on the crystal's structure and ground state.", "r²SCAN can give a metal moments that are too large, or that the real one lacks, and can choose the wrong order.", "r²SCAN's large moments on V made several metals' volumes over 5% too large in our tests."], "caution": "The crystal's structure or ground state is in some doubt; see the notes after the results.", "structure": {"cell": {"a": 5.196, "c": 26.161}, "sites": [["Hf", "3a", 0, 0, 0], ["Zr", "3a", 0, 0, 0.1249], ["Zr", "3a", 0, 0, 0.5001], ["Zr", "3a", 0, 0, 0.6255], ["V", "3a", 0, 0, 0.3129], ["V", "3a", 0, 0, 0.8125], ["V", "9b", 0.1663, 0.8337, 0.8966], ["V", "9b", 0.167, 0.833, 0.3953]], "relaxed_in": "r²SCAN", "starting_structure": "a calculated one from the Alexandria database"}, "values": {"mean_charges_e": {"Hf": 0.91, "Zr": 1.0, "V": -0.49}, "charges_of_unlike_sites_e": {"V1": -0.48, "V2": -0.5, "V3": {"from": -0.54, "to": -0.42}, "V4": {"from": -0.53, "to": -0.41}}, "mean_basin_volumes_Å3": {"Hf": 17.2, "Zr": 16.6, "V": 17.1}}, "ground_state": {"method": "r²SCAN", "program": "our DFT code", "energy_above_hull_meV_per_atom": 64, "magnetic_order": "ferrimagnetic", "kind_of_order_is_decided_in_this_method": false}, "notes_on_the_results": {"notes": ["The remaining notes are on the crystal's structure and ground state.", "The magnetic order is undecided, since the lowest states are too close to rank with confidence.", "In its magnetic order, a distortion strains the crystal by up to 2.0% and shifts atoms by up to 0.02 Å, which is averaged out in the structure that is given."]}, "run_times": {"this_property": ["Our DFT code, r²SCAN single point with Bader charges (12 atoms, 500 k-points, spin-polarised): 3.3 min on 16 vCPUs (AMD EPYC)."]}}